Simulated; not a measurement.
{"what": "The least recoil energy that knocks NH₂ off a surface, as in sputtering and in the ion step of plasma atomic layer etching", "surface": "Si(100)-(2×1), with one NH₂ and one H on each dimer, and every NH₂ on the same side of the row", "kick": "It's given to the group NH₂, led by its N, along the outward normal. All its atoms get the same velocity, whereas a real collision usually hits one. Of a recoil of the N alone, only 87% would be the motion of the group as a whole, so its threshold could be quite different.", "series": "Other records change the material, its ending, the modifier, its coverage, the kicked atoms or the angle.", "method": "Born–Oppenheimer molecular dynamics in plane-wave PAW DFT, with r²SCAN in VASP, a cutoff of 400 eV and no dipole correction. It has a shifted 2×2 mesh, Gaussian smearing of 0.08 eV, whose free energy it follows, and the PAW files H, N and Si.", "search": "The kicked atoms are given one common velocity, and the rest start still, at 0 K. Velocity Verlet moves them on VASP's forces, with no thermostat and a time step that keeps each move under about 0.1 Å. As bonds stretch, the electrons are solved again from spin-polarised starts, and a lower state is taken. A trial near the threshold then goes back to about where that state became the lower. The energy that it still gains is added to the outward motion of the kicked atoms and their ligands. A trial ends once the leading atom has turned back, or has come clear, with whatever it carries, by 2.5 Å more than the covalent radii's sum and at least 4 Å, or by 0.8 Å less once it's over the whole slab and pulled by under 0.2 eV/Å. One that does neither in 1.6 ps or 700 steps, or that nears the slab's next image, counts as not leaving. One that is clear counts as leaving if it has energy to spare. That is its kinetic energy along the normal, less the binding that remains and the numerical drift of the total energy, of which a hot molecule, or one with atoms that weren't kicked, is charged only its rise's share. The binding comes from the slab and the fragment calculated apart, each neutral and as it stands. Kicks are tried until one that takes it off and one that doesn't lie within 6%. That assumes that a stronger kick never does less, which can fail where the atom runs into others or can take them with it. Where that seemed likely, a weaker kick was tried too.", "limits": "This is one site and one direction, and counts only the first flight. What leaves is taken to be neutral, and the electrons stay in their lowest state that was found. Their total spin is free to change, which a real flight may be too quick for, and would then cost more. There are no vibrations, which would spread the threshold, and no spin–orbit coupling, which would lower it for a heavy open-shell atom. It isn't the ion energy at which sputtering begins, since an ion passes on only part of its energy, and that has to be turned outwards.", "check_against_measurements": "Three thresholds in r²SCAN were checked against electron-beam damage. A threshold's largest part is the energy to free an atom, which was checked by 24 elements' cohesive energies, without zero-point or spin–orbit terms. In r²SCAN those are a mean of 0.36 eV (6%) off, and the differences between elements 0.51 eV (25%), of which 94% have the right sign. The three thresholds meet the marks that were set beforehand, but those differences miss theirs, of 20%, so a comparison between elemental solids is rough. Its bonds to other elements weren't checked.", "slab": "H₂₈N₄Si₅₆, over 118 Å². The slab was cut from the bulk crystal, with 7 atomic layers and an H-capped back. The lowest 2 layers and their H are held. The top's arrangement is the lowest in DFT of several that annealing with the learned potential PET-MAD-S proposed. Its lattice is r²SCAN+rVV10's, from our DFT code. Its free atoms were relaxed in r²SCAN in VASP, to a largest force of 0.03 eV/Å.", "threshold_in_r²SCAN": {"eV": 4.67, "between_eV": [4.563, 4.814], "found": "where the spare energy vanishes, by interpolation", "the_N_leaves_just_above_it_as": "NH₂", "ratio_to_the_frozen_removal_energy": 1.21}, "the_kicked_atoms": {"about": "In r²SCAN, before the kick. Bonds are judged by distance, up to 1.25 times the covalent radii's sum, but none is counted between a compound's cations, and only one for an H on a non-metal. Bader's charges scatter by about 0.1 e between like atoms, and divide a bond between the host's own atoms unreliably.", "kicked_mass_Da": 16.0, "depth_of_the_N_under_the_highest_atom_Å": 0.61, "bonds_to_the_rest_Å": {"N–Si": [1.74]}, "bonds_within_the_group_Å": {"N–H": [1.02, 1.02]}, "Bader_charges_e": {"the_kicked_N": -1.61, "the_whole_group": -0.75, "mean_of_the_atoms_that_hold_it": {"Si": 0.86}}, "the_slab's_gap_on_these_k_points_eV": 1.55}, "frozen_removal_energy": {"about": "The energy to take the kicked atoms far away with every atom frozen, theirs and the slab's, as single points on the r²SCAN structure. The slab and the free atoms are each neutral, and each the lowest that a few starting spins led to. The other methods start from r²SCAN's electronic states, and only rVV10 has long-range dispersion. Nothing relaxes, so it's more than a desorption energy.", "eV": {"r²SCAN": 3.86, "r²SCAN+rVV10": 3.95, "PBEsol": 4.24, "RPBE": 3.62, "HSE06": 3.94}, "the_methods": "agree that it costs energy", "spread_eV": 0.61, "spread_%_of_r²SCAN's": 15.9, "moments_in_r²SCAN_μB": {"free NH₂": 1, "the slab that is left": 1.0}}, "trials_in_r²SCAN": [{"kick_eV": 4.563, "outcome": "NH₂ comes clear, but would fall back", "after_fs": 87, "steps_calculated": 69, "highest_rise_of_the_group's_centre_Å": 2.44, "kinetic_energy_along_the_normal_eV": 0.08, "binding_that_remains_eV": 0.14, "spare_eV": -0.14, "gained_by_changes_of_spin_state_eV": 0.02, "drift_of_the_total_energy_%_of_the_kick": 1.7}, {"kick_eV": 4.814, "outcome": "NH₂ leaves", "after_fs": 64, "steps_calculated": 60, "highest_rise_of_the_group's_centre_Å": 2.47, "kinetic_energy_along_the_normal_eV": 0.41, "binding_that_remains_eV": 0.15, "spare_eV": 0.19, "gained_by_changes_of_spin_state_eV": 0.01, "drift_of_the_total_energy_%_of_the_kick": 1.6}, {"kick_eV": 5.701, "outcome": "NH₂ leaves", "after_fs": 42, "steps_calculated": 30, "highest_rise_of_the_group's_centre_Å": 2.29, "kinetic_energy_along_the_normal_eV": 1.48, "binding_that_remains_eV": 0.16, "spare_eV": 1.24, "gained_by_changes_of_spin_state_eV": 0.23, "drift_of_the_total_energy_%_of_the_kick": 1.3}], "the_slowest_flight_that_left": {"about": "In r²SCAN, after the kick of 4.814 eV. The rise, the kinetic energy and the pull are along the normal, for the centre of mass of the kicked atoms with any ligands that hung on them, less any that have broken away. Their moment is that within the PAW spheres, which hold only part of it.", "columns": ["fs", "rise_Å", "kinetic_energy_eV", "the_cell's_potential_energy_eV", "pull_back_eV_per_Å", "moment_μB"], "rows": [[7.41, 0.53, 3.44, 1.33, 3.51, 0.0], [16.19, 1.02, 1.91, 2.5, 2.65, 0.0], [28.19, 1.5, 0.98, 3.46, 1.12, 0.44], [46.19, 2.04, 0.58, 4.02, 0.55, 0.56]], "hardest_pull_eV_per_Å": 3.51, "at_a_rise_of_Å": 0.53, "as_NH₂_comes_clear": {"angle_from_the_normal_deg": 22, "kinetic_energy_of_its_sideways_motion_eV": 0.07, "kinetic_energy_of_its_rotation_and_vibration_eV": 0.06, "kinetic_energy_of_the_slab_eV": 0.25, "largest_move_of_an_atom_of_the_slab_Å": 0.39}}, "tests_of_the_method": {"The frozen removal energy in r²SCAN on a Γ-centred 3×3 mesh": {"eV": 3.86, "difference_eV": 0.0, "difference_%": 0.0}}, "structure": {"about": "In Å, with atoms counted from 0.", "cell": [[10.872, 0.0, 0.0], [0.0, 10.872, 0.0], [0.0, 0.0, 25.2]], "symbols": ["Si", "Si", "Si", "Si", "Si", "Si", "Si", "Si", "Si", "Si", "Si", "Si", "Si", "Si", "Si", "Si", "Si", "Si", "Si", "Si", "Si", "Si", "Si", "Si", "Si", "Si", "Si", "Si", "Si", "Si", "Si", "Si", "Si", "Si", "Si", "Si", "Si", "Si", "Si", "Si", "Si", "Si", "Si", "Si", "Si", "Si", "Si", "Si", "Si", "Si", "Si", "Si", "Si", "Si", "Si", "Si", "H", "H", "H", "H", "H", "H", "H", "H", "H", "H", "H", "H", "H", "H", "H", "H", "N", "H", "H", "N", "H", "H", "H", "H", "H", "H", "N", "H", "H", "N", "H", "H"], "positions": [[5.436, 5.436, 2.928], [8.154, 8.154, 2.928], [5.436, 0.0, 2.928], [8.154, 2.718, 2.928], [0.0, 5.436, 2.928], [2.718, 8.154, 2.928], [0.0, 0.0, 2.928], [2.718, 2.718, 2.928], [9.513, 6.795, 4.287], [1.359, 9.513, 4.287], [9.513, 1.359, 4.287], [1.359, 4.077, 4.287], [4.077, 6.795, 4.287], [6.795, 9.513, 4.287], [4.077, 1.359, 4.287], [6.795, 4.077, 4.287], [8.176, 5.413, 5.643], [0.022, 8.131, 5.643], [8.131, 0.023, 5.643], [10.849, 2.74, 5.643], [2.696, 5.459, 5.644], [5.413, 8.176, 5.643], [2.74, 10.849, 5.643], [5.458, 2.696, 5.643], [1.358, 6.795, 7.082], [4.076, 9.512, 7.082], [1.36, 1.359, 6.919], [4.077, 4.077, 6.92], [6.795, 6.795, 6.92], [9.513, 9.512, 6.919], [6.794, 1.359, 7.082], [9.512, 4.077, 7.082], [0.006, 5.429, 8.481], [2.724, 8.147, 8.481], [0.004, 10.868, 8.237], [2.722, 2.715, 8.238], [5.439, 5.433, 8.237], [8.157, 8.151, 8.238], [5.441, 10.864, 8.481], [8.159, 2.711, 8.481], [4.17, 6.729, 9.728], [6.888, 9.447, 9.728], [4.007, 1.428, 9.724], [6.725, 4.145, 9.725], [9.443, 6.863, 9.725], [1.289, 9.581, 9.725], [9.606, 1.293, 9.727], [1.452, 4.011, 9.728], [3.241, 4.953, 10.969], [5.959, 7.672, 10.969], [2.209, 0.505, 10.937], [4.927, 3.223, 10.938], [7.645, 5.941, 10.937], [10.362, 8.66, 10.938], [8.677, 10.39, 10.969], [0.524, 2.235, 10.969], [4.63, 4.63, 2.006], [6.242, 6.242, 2.006], [7.348, 7.348, 2.006], [8.959, 8.959, 2.006], [4.632, 10.068, 2.0], [6.239, 0.804, 2.0], [7.35, 1.914, 2.0], [8.957, 3.522, 2.0], [0.804, 6.239, 2.0], [10.068, 4.632, 2.0], [3.522, 8.957, 2.0], [1.914, 7.35, 2.0], [0.806, 0.806, 2.006], [10.066, 10.066, 2.006], [1.912, 1.912, 2.006], [3.524, 3.524, 2.006], [2.931, 5.445, 12.612], [2.521, 4.74, 13.219], [2.427, 6.318, 12.734], [5.651, 8.163, 12.612], [5.144, 9.035, 12.735], [5.244, 7.457, 13.22], [2.589, 0.128, 12.335], [5.307, 2.845, 12.335], [8.024, 5.564, 12.335], [10.741, 8.282, 12.335], [8.369, 0.014, 12.611], [7.96, 10.183, 13.221], [7.866, 0.888, 12.73], [0.216, 2.725, 12.612], [10.679, 2.018, 13.218], [10.578, 3.595, 12.735]], "held_atoms": [0, 1, 2, 3, 4, 5, 6, 7, 8, 9, 10, 11, 12, 13, 14, 15, 56, 57, 58, 59, 60, 61, 62, 63, 64, 65, 66, 67, 68, 69, 70, 71], "kicked_atoms": [72, 73, 74], "direction_of_the_kick": [0, 0, 1], "moves_of_over_0.2_Å_by_the_end_of_the_trial_at_4.814_eV": {"Si 40": [-0.07, -0.07, 0.18], "Si 47": [0.06, 0.07, 0.19], "Si 48": [-0.02, 0.03, 0.39], "N 72": [0.34, -0.28, 2.47], "H 73": [0.69, -0.54, 2.23], "H 74": [-0.06, -0.79, 2.71], "H 87": [0.2, 0.06, 0.05]}}, "run_times": ["r²SCAN relaxation in VASP (88 atoms): 232 s on 32 vCPUs (AMD EPYC).", "single point in VASP (r²SCAN), 7 runs (85 to 88 atoms): 109 to 481 s each on 32 vCPUs (AMD EPYC, Intel Xeon).", "single points of a free atom or molecule in VASP, in several spin states (r²SCAN), 4 runs (3 atoms): 30 to 51 s each on 16 vCPUs (AMD EPYC, Intel Xeon).", "a leg of a r²SCAN trajectory in VASP, 7 runs (88 atoms): 1,486 to 4,847 s each on 32 vCPUs (AMD EPYC, Intel Xeon).", "single points in VASP (r²SCAN, r²SCAN+rVV10, PBEsol, RPBE), 2 runs (85 to 88 atoms): 151 to 260 s each on 32 vCPUs (AMD EPYC).", "single points of a free atom or molecule in VASP, in several spin states (r²SCAN, r²SCAN+rVV10, PBEsol, RPBE) (3 atoms): 63 s on 16 vCPUs (Intel Xeon).", "r²SCAN single point in VASP, with Bader's charges by critic2 (88 atoms): 78 s on 32 vCPUs (AMD EPYC).", "single points in VASP (r²SCAN, HSE06), 2 runs (85 to 88 atoms): 1,048 to 1,052 s each on 32 vCPUs (AMD EPYC).", "single points of a free atom or molecule in VASP, in several spin states (r²SCAN, HSE06) (3 atoms): 56 s on 16 vCPUs (Intel Xeon)."]}